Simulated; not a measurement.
{"formula": "P", "space_group": "R-3m", "property": "Bader charges", "method": {"name": "r²SCAN+rVV10, with Bader's analysis of the density", "program": "our DFT code", "known_error": "In our tests on over 100 crystals, our DFT code's and VASP's mean charges of an element differed by 0.01 e in the median, and by about 0.3 e at most, in perchlorates, where our DFT code's match a calculation with all the electrons."}, "notes": ["A Bader charge is not an oxidation state: in a salt it's usually smaller, and in an alloy it also counts how the atoms share the space.", "Our own script averages the atoms' charges, and gives any maximum of the density on a bond between two like atoms of a non-metal or metalloid to those atoms.", "Electrons between the atoms, as in an electride, count as an atom's unless the density has a maximum there."], "structure": {"cell": {"a": 3.461, "c": 9.13}, "sites": [["P", "6c", 0, 0, 0.2292]], "relaxed_in": "r²SCAN+rVV10", "starting_structure": "a calculated one from the Materials Project"}, "values": {"mean_charges_e": {"P": 0.0}, "mean_basin_volumes_Å3": {"P": 15.8}}, "ground_state": {"method": "r²SCAN+rVV10", "program": "our DFT code", "energy_above_hull_meV_per_atom": 59, "magnetic_order": "none"}, "notes_on_the_results": {"notes": ["The remaining notes are on the crystal's structure and ground state.", "The crystal lies 59 meV per atom above another structure of this formula, in space group P2/c."]}, "run_times": {"this_property": ["Our DFT code, r²SCAN+rVV10 single point with Bader charges (2 atoms, 19×19×19 k-mesh): 13 s on 4 vCPUs (Intel Xeon)."]}}